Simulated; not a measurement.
{"formula": "FePd6In", "space_group": "P4/mmm", "property": "relaxed structure and formation energy", "method": {"name": "r²SCAN", "program": "dft", "known_error": "On magnetic metals in our tests, it missed measured formation enthalpies by 0.08 eV per atom and volumes by 2% on average. Its competing phases and elements may have used any of our builds. Put on one zero, their energies agreed within 0.13 meV per atom in nine of ten, but about one magnetic run in fifty ended in another state."}, "notes": ["A learned potential took the relaxation's first steps, and DFT finished it. No distortion of lower symmetry was looked for, except any that an order of spins or orbitals brings, so the crystal may be unstable against one.", "The hull is built from a list of measured and predicted phases of these elements, in the same method. Most of those were relaxed by a learned potential and then loosely by DFT, which in a few left the potential's cell as it was.", "In our tests the cohesive energies of 22 transition metals missed by 0.4 eV per atom on average, and a compound carries its elements' errors in proportion.", "The states at the Fermi level are averaged over about 0.1 eV.", "A label such as Pd1 counts that element's sites, in the structure's order.", "Our list of phases has no other structure of this formula, so none was compared.", "r²SCAN puts the magnetic metals Cr, Fe and Co too low in energy beside many of their compounds, so one that has been made can seem unstable, most of all where that element is among its competing phases. In our tests, the formation energies of CoSb, Co₂P, Zr₂Co, HfCo₂, FeGe, FeSi and Cr₃Si lay about 0.1 to 0.2 eV per atom above measured ones, but those of Pt's alloys with Cr or Fe (CrPt₃, FePt, FePt₃ and Fe₃Pt) lay about as far below.", "r²SCAN can give a metal moments that are too large, or that the real one lacks, and can choose the wrong order."], "structure": {"cell": {"a": 3.943, "c": 7.812}, "sites": [["Fe", "1a", 0, 0, 0], ["Pd", "1c", 0.5, 0.5, 0], ["Pd", "1d", 0.5, 0.5, 0.5], ["Pd", "4i", 0, 0.5, 0.238], ["In", "1b", 0, 0, 0.5]], "relaxed_in": "r²SCAN", "before_relaxation": {"source": "a calculated one from the Alexandria database", "space_group": "P4/mmm", "cell": {"a": 3.972, "c": 7.9}, "sites": [["Fe", "1a", 0, 0, 0], ["Pd", "1c", 0.5, 0.5, 0], ["Pd", "1d", 0.5, 0.5, 0.5], ["Pd", "4i", 0, 0.5, 0.2379], ["In", "1b", 0, 0, 0.5]]}}, "values": {"formation_energy_eV_per_atom": -0.313, "energy_above_hull_meV_per_atom": 17, "cohesive_energy_eV_per_atom": 4.27, "band_gap_eV": 0.0, "states_at_fermi_level_per_eV_per_atom": 0.58, "unenhanced_sommerfeld_coefficient_mJ_per_K2_per_mol_of_atoms": 1.37, "density_g_per_cm3": 11.06, "volume_Å3_per_atom": 15.18, "magnetic_order": "ferromagnetic", "kind_of_order_is_decided_in_this_method": true, "net_moment_μB_per_formula_unit": 4.6, "dimensions_of_bonding": 3, "is_polar": false, "nearest_neighbours_Å": {"Fe–Pd": 2.71, "Pd–Pd": 2.71, "Pd–In": 2.79}, "neighbours": {"Fe": "12 Pd (8 at 2.71 and 4 at 2.79 Å) [cuboctahedron]", "Pd1": "8 Pd at 2.71 Å and 4 Fe at 2.79 Å [cuboctahedron]", "Pd2": "4 In at 2.79 Å and 8 Pd at 2.84 Å [cuboctahedron]", "Pd3": "2 Fe at 2.71 Å, 8 Pd (2 at 2.71, 4 at 2.79 and 2 at 2.84 Å) and 2 In at 2.84 Å [cuboctahedron]", "In": "12 Pd (4 at 2.79 and 8 at 2.84 Å) [cuboctahedron]"}, "shortest_distances_of_other_pairs_Å": {"Fe–In": 3.91, "Fe–Fe": 3.94, "In–In": 3.94}, "lowest_mixture_of_other_formulas": [{"formula": "Pd3In", "space_group": "I4/mmm", "share_of_atoms": 0.5, "formation_energy_eV_per_atom": -0.503, "structure_is_from": "the Materials Project"}, {"formula": "Fe2Pd7", "space_group": "Fmmm", "share_of_atoms": 0.375, "formation_energy_eV_per_atom": -0.157, "structure_is_by_analogy": true}, {"formula": "FePd2", "space_group": "I4/mmm", "share_of_atoms": 0.125, "formation_energy_eV_per_atom": -0.161, "structure_is_from": "Alexandria"}], "energy_above_that_mixture_meV_per_atom": 17}, "notes_on_the_results": {"notes": ["The formation energy is relative to ferromagnetic bcc Fe, fcc Pd (ferromagnetic in r²SCAN, unlike the real metal; the moments lower that metal by about 10 meV per Pd atom) and tetragonal In."]}, "run_times": {"relaxation_and_ground_state": ["The learned potential PET-OMat, first guess at the structure, which DFT may not use (8 atoms): 14 s on 4 vCPUs (AMD EPYC).", "r²SCAN single point, 10 runs: from 9 s (8 atoms, 64 k-points, spin-polarised) to 38 s (8 atoms, 784 k-points, spin-polarised) on 4 vCPUs (AMD EPYC), summing to 3.5 min.", "r²SCAN single point, 6 runs (spin-polarised): from 9 s (16 atoms, 200 k-points, light settings) to 61 s (32 atoms, 196 k-points) on 16 vCPUs (AMD EPYC), summing to 2.5 min.", "r²SCAN relaxation, 2 runs (8 atoms, spin-polarised): 12 s (294 k-points, 5 steps) and 15 s (784 k-points, 4 steps) on 16 vCPUs (AMD EPYC).", "r²SCAN single point with band energies (8 atoms, 784 k-points, bands at 186 k-points, spin-polarised): 14 s on 16 vCPUs (AMD EPYC).", "Together these used 66 vCPU-minutes."]}}